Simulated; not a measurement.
{"formula": "Rb4Au2ICl", "space_group": "P2/m", "property": "effective masses", "method": {"name": "r²SCAN+rVV10 without spin–orbit coupling or phonons, as the bare bands' conductivity masses, averaged over each edge's carriers at 300 K", "program": "The DFT code and BoltzTraP2 26.3.1", "known_error": "We have no test on bands as narrow as its holes', whose masses depend strongly on the functional, and whose real carriers often hop as small polarons, while in our tests the electrons' masses of 12 semiconductors were 8% off HSE06's."}, "notes": ["A carrier's mass is the harmonic mean over directions.", "The distance to the next band is the least at one k-point, among the states within 0.1 eV of the edge.", "Spin–orbit coupling on its heavy atoms can change the masses markedly.", "Coordinates of k are in the reciprocal axes of the conventional cell.", "The remaining notes are on the crystal's structure and ground state.", "In our tests on compounds of Rh, Ir, Pd, Pt or Au with oxygen or a halogen, the gap in r²SCAN+rVV10 was typically 30 to 50% narrower than HSE06's, which may itself be too wide."], "values": {"electron_mass_mₑ": 0.56, "electron_masses_by_direction_mₑ": {"along b": 0.47, "along a": 0.52, "normal to the ab plane": 0.78}, "electron_density_of_states_mass_mₑ": 0.9, "effective_density_of_conduction_states_at_300_K_per_cm3": 2.1e+19, "conduction_bottom_at": "zone-boundary point k = (0, 0, 0.5)", "distance_to_the_next_conduction_band_eV": 0.05, "hole_mass_mₑ": 4.5, "hole_masses_by_direction_mₑ": {"along b": 1.9, "at 11° from [10−1]": 9.5, "at 11° from [101]": 24}, "hole_density_of_states_mass_mₑ": 4.6, "effective_density_of_valence_states_at_300_K_per_cm3": 2.4e+20, "valence_top_at": "zone-boundary point k = (0.5, 0.5, 0)", "distance_to_the_next_valence_band_eV": 0.29}, "structure": {"cell": {"a": 8.444, "b": 4.863, "c": 8.498, "beta": 109.24}, "sites": [["Rb", "2m", 0.2674, 0, 0.755], ["Rb", "2n", 0.2662, 0.5, 0.2554], ["Au", "1a", 0, 0, 0], ["Au", "1e", 0.5, 0.5, 0], ["I", "1f", 0, 0.5, 0.5], ["Cl", "1g", 0.5, 0, 0.5]], "relaxed_in": "r²SCAN+rVV10", "starting_structure": "a calculated one from the Alexandria database"}, "ground_state": {"method": "r²SCAN+rVV10", "program": "dft", "energy_above_hull_meV_per_atom": 77, "magnetic_order": "none"}, "notes_on_the_results": {"notes": ["The conduction band comes within 0.02 eV of its bottom at the zone-boundary point k = (0.5, 0.5, 0) too."]}, "run_times": {"this_property": ["r²SCAN+rVV10 single point with band energies (8 atoms, 32 k-points, bands at 46 k-points): 16 s on 4 vCPUs (Intel Xeon).", "r²SCAN+rVV10 single point with band energies, 5 runs (8 atoms, 32 k-points): from 9 s (bands at 268 k-points) to 37 s (bands at 320 k-points) on 16 vCPUs (Intel Xeon), summing to 94 s.", "BoltzTraP2, band interpolation and Boltzmann transport (8 atoms, 4 bands, 739 irreducible k-points): 33 s on 4 vCPUs (AMD EPYC).", "Together these used 28 vCPU-minutes."]}}